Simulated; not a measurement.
{"formula": "BaTm2ZnO5", "space_group": "Pnma", "property": "Bader charges", "method": {"name": "r²SCAN, with Bader's analysis of the density", "program": "our DFT code", "known_error": "In our tests on ten compounds of lanthanides with 4f in the core, our DFT code's charge on the lanthanide was 0.03 to 0.08 e higher than VASP's, and no other element's differed by more."}, "notes": ["A Bader charge is not an oxidation state: in a salt it's usually smaller, and in an alloy it also counts how the atoms share the space.", "Our own script averages the atoms' charges, and gives any maximum of the density on a bond between two like atoms of a non-metal or metalloid to those atoms.", "The remaining notes are on the crystal's structure and ground state.", "Tm is calculated as trivalent, with its 4f electrons held in the core, so their moment and levels are left out. Its PAW file is pslibrary's, regenerated with an added f projector that was set by agreement with VASP.", "Tm's empty 4f level may really lie below the conduction band, and narrow the gap.", "The gap in r²SCAN is usually too narrow, unless a real 4f level lies inside it."], "values": {"mean_charges_e": {"Ba": 1.54, "Tm": 2.16, "Zn": 1.24, "O": -1.42}, "mean_basin_volumes_Å3": {"Ba": 22.2, "Tm": 11.9, "Zn": 9.2, "O": 12.9}}, "structure": {"cell": {"a": 12.168, "b": 5.64, "c": 6.968}, "sites": [["Ba", "4c", 0.1008, 0.25, 0.0781], ["Tm", "4c", 0.2079, 0.25, 0.6213], ["Tm", "4c", 0.4256, 0.25, 0.9012], ["Zn", "4c", 0.349, 0.25, 0.3092], ["O", "4c", 0.3979, 0.25, 0.5787], ["O", "8d", 0.0659, 0.5006, 0.6639], ["O", "8d", 0.2246, 0.5004, 0.3617]], "relaxed_in": "r²SCAN", "starting_structure": "a measured one from the Crystallography Open Database"}, "ground_state": {"method": "r²SCAN", "program": "our DFT code", "energy_above_hull_meV_per_atom": 3, "magnetic_order_without_4f_moments": "none"}, "run_times": {"this_property": ["Our DFT code, r²SCAN single point with Bader charges (36 atoms, 80 k-points): 24 s on 16 vCPUs (AMD EPYC)."]}}